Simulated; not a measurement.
{"series": "Core levels after adsorption of SiMe3(OH) on hydroxylated SiO₂", "what_changes": "its form and face", "about": "These values are gathered from the members' own records, and the series may have further members that aren't given here. A pair of members is compared in the methods that have both. The methods disagree on it if two put it in opposite orders, each by more than any stated margin, and it's otherwise too close to tell if one is within that margin. Signs are counted likewise. A percentage is null where the mean size is within the margin. Agreement between methods doesn't show that they're right.", "quantities": [{"quantity": "Si 2p3/2 binding energy from the clean face's vacuum level, in eV", "methods_and_checks": ["Plane-wave PAW DFT in VASP 6.6.1, as the difference of total energies with and without a core hole, corrected on a surface for the hole's periodic images. Each functional takes the same structure, which r²SCAN+rVV10 in our DFT code relaxed, mostly from a learned potential's proposal. Each element's binding energies are tied to one measured line, so the functionals' agreement on their size shows little, and it's their changes between members that test them. The runs have a frozen core, and on our test molecules r²SCAN's 2p shifts of Al, Si, P and S were on average 6 to 7% larger than all-electron PySCF's, by up to 0.6 eV, and some metals' were off by as large a share or more. A small shift whose initial- and final-state parts nearly cancel can be off by a larger one. A member with unlike atoms of an element gives the sort that its note names. Unless the quantity names an element, that atom can be of another element from one member to the next, as the one that binds comes first. Outside metals each face has its own zero, its vacuum level, so a change of binding energy between faces includes that of their potentials, and spectra wouldn't show it as it stands. Members can differ in their site and coverage, and their own records have the known errors."], "members": [{"member": "α-cristobalite SiO₂(101) with 4.9 single silanols per nm²", "note": "2p3/2 of Si in SiMe3(OH) (which has no bond to the surface), bonded to O and 3 C; its sort is unchecked against measurements", "r²SCAN": 106.62, "HSE06": 106.65, "PBEsol": 106.58}, {"member": "amorphous SiO₂ with 4.1 OH per nm²", "note": "2p3/2 of Si in SiMe3(OH) (which has no bond to the surface), bonded to O and 3 C; its sort is unchecked against measurements", "r²SCAN": 106.19, "HSE06": 106.21, "PBEsol": 106.12}], "agreement": {"margin": 0.1, "all methods": {"on_each_member's_sign": {"agree": 2, "disagree": 0}, "on_each_pair's_order": {"agree": 1, "disagree": 0}}, "HSE06 against r²SCAN": {"on_each_member's_sign": {"agree": 2, "disagree": 0}, "on_each_pair's_order": {"agree": 1, "disagree": 0}, "mean_difference": 0.025, "mean_absolute_difference_as_percent_of_the_mean_size": 0.0, "mean_absolute_difference_in_changes_between_members_as_percent_of_their_mean_size": 2.3}, "PBEsol against r²SCAN": {"on_each_member's_sign": {"agree": 2, "disagree": 0}, "on_each_pair's_order": {"agree": 1, "disagree": 0}, "mean_difference": -0.055, "mean_absolute_difference_as_percent_of_the_mean_size": 0.1, "mean_absolute_difference_in_changes_between_members_as_percent_of_their_mean_size": 7.0}}}, {"quantity": "shift from free SiMe3(OH)'s Si bonded to O and 3 C, in eV", "methods_and_checks": ["Plane-wave PAW DFT in VASP 6.6.1, as the difference of total energies with and without a core hole, corrected on a surface for the hole's periodic images. Each functional takes the same structure, which r²SCAN+rVV10 in our DFT code relaxed, mostly from a learned potential's proposal. Each element's binding energies are tied to one measured line, so the functionals' agreement on their size shows little, and it's their changes between members that test them. The runs have a frozen core, and on our test molecules r²SCAN's 2p shifts of Al, Si, P and S were on average 6 to 7% larger than all-electron PySCF's, by up to 0.6 eV, and some metals' were off by as large a share or more. A small shift whose initial- and final-state parts nearly cancel can be off by a larger one. A member with unlike atoms of an element gives the sort that its note names. Unless the quantity names an element, that atom can be of another element from one member to the next, as the one that binds comes first. Outside metals each face has its own zero, its vacuum level, so a change of binding energy between faces includes that of their potentials, and spectra wouldn't show it as it stands. Members can differ in their site and coverage, and their own records have the known errors."], "members": [{"member": "α-cristobalite SiO₂(101) with 4.9 single silanols per nm²", "note": "2p3/2 of Si in SiMe3(OH) (which has no bond to the surface), bonded to O and 3 C; counted from free SiMe3(OH)'s Si bonded to O and 3 C; its sort is unchecked against measurements", "r²SCAN": 0.15, "HSE06": 0.15, "PBEsol": 0.12}, {"member": "amorphous SiO₂ with 4.1 OH per nm²", "note": "2p3/2 of Si in SiMe3(OH) (which has no bond to the surface), bonded to O and 3 C; counted from free SiMe3(OH)'s Si bonded to O and 3 C; its sort is unchecked against measurements", "r²SCAN": -0.28, "HSE06": -0.29, "PBEsol": -0.34}], "agreement": {"margin": 0.1, "all methods": {"on_each_member's_sign": {"agree": 2, "disagree": 0}, "on_each_pair's_order": {"agree": 1, "disagree": 0}}, "HSE06 against r²SCAN": {"on_each_member's_sign": {"agree": 2, "disagree": 0}, "on_each_pair's_order": {"agree": 1, "disagree": 0}, "mean_difference": -0.005, "mean_absolute_difference_as_percent_of_the_mean_size": 2.3, "mean_absolute_difference_in_changes_between_members_as_percent_of_their_mean_size": 2.3}, "PBEsol against r²SCAN": {"on_each_member's_sign": {"agree": 2, "disagree": 0}, "on_each_pair's_order": {"agree": 1, "disagree": 0}, "mean_difference": -0.045, "mean_absolute_difference_as_percent_of_the_mean_size": 20.9, "mean_absolute_difference_in_changes_between_members_as_percent_of_their_mean_size": 7.0}}}, {"quantity": "O 1s binding energy from the clean face's vacuum level, in eV", "methods_and_checks": ["Plane-wave PAW DFT in VASP 6.6.1, as the difference of total energies with and without a core hole, corrected on a surface for the hole's periodic images. Each functional takes the same structure, which r²SCAN+rVV10 in our DFT code relaxed, mostly from a learned potential's proposal. Each element's binding energies are tied to one measured line, so the functionals' agreement on their size shows little, and it's their changes between members that test them. The runs have a frozen core, and on our test molecules r²SCAN's 2p shifts of Al, Si, P and S were on average 6 to 7% larger than all-electron PySCF's, by up to 0.6 eV, and some metals' were off by as large a share or more. A small shift whose initial- and final-state parts nearly cancel can be off by a larger one. A member with unlike atoms of an element gives the sort that its note names. Unless the quantity names an element, that atom can be of another element from one member to the next, as the one that binds comes first. Outside metals each face has its own zero, its vacuum level, so a change of binding energy between faces includes that of their potentials, and spectra wouldn't show it as it stands. Members can differ in their site and coverage, and their own records have the known errors."], "members": [{"member": "α-cristobalite SiO₂(101) with 4.9 single silanols per nm²", "note": "1s of O in SiMe3(OH) (which has no bond to the surface), bonded to H and Si; its sort is unchecked against measurements", "r²SCAN": 538.06, "HSE06": 538.02, "PBEsol": 538.06}, {"member": "amorphous SiO₂ with 4.1 OH per nm²", "note": "1s of O in SiMe3(OH) (which has no bond to the surface), bonded to H and Si; its sort is unchecked against measurements", "r²SCAN": 537.8, "HSE06": 537.75, "PBEsol": 537.76}], "agreement": {"margin": 0.1, "all methods": {"on_each_member's_sign": {"agree": 2, "disagree": 0}, "on_each_pair's_order": {"agree": 1, "disagree": 0}}, "HSE06 against r²SCAN": {"on_each_member's_sign": {"agree": 2, "disagree": 0}, "on_each_pair's_order": {"agree": 1, "disagree": 0}, "mean_difference": -0.045, "mean_absolute_difference_as_percent_of_the_mean_size": 0.0, "mean_absolute_difference_in_changes_between_members_as_percent_of_their_mean_size": 3.8}, "PBEsol against r²SCAN": {"on_each_member's_sign": {"agree": 2, "disagree": 0}, "on_each_pair's_order": {"agree": 1, "disagree": 0}, "mean_difference": -0.02, "mean_absolute_difference_as_percent_of_the_mean_size": 0.0, "mean_absolute_difference_in_changes_between_members_as_percent_of_their_mean_size": 15.4}}}, {"quantity": "shift from free SiMe3(OH)'s O bonded to H and Si, in eV", "methods_and_checks": ["Plane-wave PAW DFT in VASP 6.6.1, as the difference of total energies with and without a core hole, corrected on a surface for the hole's periodic images. Each functional takes the same structure, which r²SCAN+rVV10 in our DFT code relaxed, mostly from a learned potential's proposal. Each element's binding energies are tied to one measured line, so the functionals' agreement on their size shows little, and it's their changes between members that test them. The runs have a frozen core, and on our test molecules r²SCAN's 2p shifts of Al, Si, P and S were on average 6 to 7% larger than all-electron PySCF's, by up to 0.6 eV, and some metals' were off by as large a share or more. A small shift whose initial- and final-state parts nearly cancel can be off by a larger one. A member with unlike atoms of an element gives the sort that its note names. Unless the quantity names an element, that atom can be of another element from one member to the next, as the one that binds comes first. Outside metals each face has its own zero, its vacuum level, so a change of binding energy between faces includes that of their potentials, and spectra wouldn't show it as it stands. Members can differ in their site and coverage, and their own records have the known errors."], "members": [{"member": "α-cristobalite SiO₂(101) with 4.9 single silanols per nm²", "note": "1s of O in SiMe3(OH) (which has no bond to the surface), bonded to H and Si; counted from free SiMe3(OH)'s O bonded to H and Si; its sort is unchecked against measurements", "r²SCAN": -0.07, "HSE06": -0.07, "PBEsol": -0.08}, {"member": "amorphous SiO₂ with 4.1 OH per nm²", "note": "1s of O in SiMe3(OH) (which has no bond to the surface), bonded to H and Si; counted from free SiMe3(OH)'s O bonded to H and Si; its sort is unchecked against measurements", "r²SCAN": -0.33, "HSE06": -0.34, "PBEsol": -0.38}], "agreement": {"margin": 0.1, "all methods": {"on_each_member's_sign": {"agree": 1, "disagree": 0, "too_close_to_tell": 1}, "on_each_pair's_order": {"agree": 1, "disagree": 0}}, "HSE06 against r²SCAN": {"on_each_member's_sign": {"agree": 1, "disagree": 0, "too_close_to_tell": 1}, "on_each_pair's_order": {"agree": 1, "disagree": 0}, "mean_difference": -0.005, "mean_absolute_difference_as_percent_of_the_mean_size": 2.5, "mean_absolute_difference_in_changes_between_members_as_percent_of_their_mean_size": 3.8}, "PBEsol against r²SCAN": {"on_each_member's_sign": {"agree": 1, "disagree": 0, "too_close_to_tell": 1}, "on_each_pair's_order": {"agree": 1, "disagree": 0}, "mean_difference": -0.03, "mean_absolute_difference_as_percent_of_the_mean_size": 15.0, "mean_absolute_difference_in_changes_between_members_as_percent_of_their_mean_size": 15.4}}}, {"quantity": "C 1s binding energy from the clean face's vacuum level, in eV", "methods_and_checks": ["Plane-wave PAW DFT in VASP 6.6.1, as the difference of total energies with and without a core hole, corrected on a surface for the hole's periodic images. Each functional takes the same structure, which r²SCAN+rVV10 in our DFT code relaxed, mostly from a learned potential's proposal. Each element's binding energies are tied to one measured line, so the functionals' agreement on their size shows little, and it's their changes between members that test them. The runs have a frozen core, and on our test molecules r²SCAN's 2p shifts of Al, Si, P and S were on average 6 to 7% larger than all-electron PySCF's, by up to 0.6 eV, and some metals' were off by as large a share or more. A small shift whose initial- and final-state parts nearly cancel can be off by a larger one. A member with unlike atoms of an element gives the sort that its note names. Unless the quantity names an element, that atom can be of another element from one member to the next, as the one that binds comes first. Outside metals each face has its own zero, its vacuum level, so a change of binding energy between faces includes that of their potentials, and spectra wouldn't show it as it stands. Members can differ in their site and coverage, and their own records have the known errors."], "members": [{"member": "α-cristobalite SiO₂(101) with 4.9 single silanols per nm²", "note": "1s of C in SiMe3(OH) (which has no bond to the surface), bonded to 3 H and Si; its sort is unchecked against measurements", "r²SCAN": 289.96, "HSE06": 289.99, "PBEsol": 289.99}, {"member": "amorphous SiO₂ with 4.1 OH per nm²", "note": "1s of C in SiMe3(OH) (which has no bond to the surface), bonded to 3 H and Si; its sort is unchecked against measurements", "r²SCAN": 289.42, "HSE06": 289.45, "PBEsol": 289.43}], "agreement": {"margin": 0.1, "all methods": {"on_each_member's_sign": {"agree": 2, "disagree": 0}, "on_each_pair's_order": {"agree": 1, "disagree": 0}}, "HSE06 against r²SCAN": {"on_each_member's_sign": {"agree": 2, "disagree": 0}, "on_each_pair's_order": {"agree": 1, "disagree": 0}, "mean_difference": 0.03, "mean_absolute_difference_as_percent_of_the_mean_size": 0.0, "mean_absolute_difference_in_changes_between_members_as_percent_of_their_mean_size": 0.0}, "PBEsol against r²SCAN": {"on_each_member's_sign": {"agree": 2, "disagree": 0}, "on_each_pair's_order": {"agree": 1, "disagree": 0}, "mean_difference": 0.02, "mean_absolute_difference_as_percent_of_the_mean_size": 0.0, "mean_absolute_difference_in_changes_between_members_as_percent_of_their_mean_size": 3.7}}}, {"quantity": "shift from free SiMe3(OH)'s C bonded to 3 H and Si, in eV", "methods_and_checks": ["Plane-wave PAW DFT in VASP 6.6.1, as the difference of total energies with and without a core hole, corrected on a surface for the hole's periodic images. Each functional takes the same structure, which r²SCAN+rVV10 in our DFT code relaxed, mostly from a learned potential's proposal. Each element's binding energies are tied to one measured line, so the functionals' agreement on their size shows little, and it's their changes between members that test them. The runs have a frozen core, and on our test molecules r²SCAN's 2p shifts of Al, Si, P and S were on average 6 to 7% larger than all-electron PySCF's, by up to 0.6 eV, and some metals' were off by as large a share or more. A small shift whose initial- and final-state parts nearly cancel can be off by a larger one. A member with unlike atoms of an element gives the sort that its note names. Unless the quantity names an element, that atom can be of another element from one member to the next, as the one that binds comes first. Outside metals each face has its own zero, its vacuum level, so a change of binding energy between faces includes that of their potentials, and spectra wouldn't show it as it stands. Members can differ in their site and coverage, and their own records have the known errors."], "members": [{"member": "α-cristobalite SiO₂(101) with 4.9 single silanols per nm²", "note": "1s of C in SiMe3(OH) (which has no bond to the surface), bonded to 3 H and Si; counted from free SiMe3(OH)'s C bonded to 3 H and Si; its sort is unchecked against measurements", "r²SCAN": 0.1, "HSE06": 0.1, "PBEsol": 0.07}, {"member": "amorphous SiO₂ with 4.1 OH per nm²", "note": "1s of C in SiMe3(OH) (which has no bond to the surface), bonded to 3 H and Si; counted from free SiMe3(OH)'s C bonded to 3 H and Si; its sort is unchecked against measurements", "r²SCAN": -0.44, "HSE06": -0.44, "PBEsol": -0.48}], "agreement": {"margin": 0.1, "all methods": {"on_each_member's_sign": {"agree": 1, "disagree": 0, "too_close_to_tell": 1}, "on_each_pair's_order": {"agree": 1, "disagree": 0}}, "HSE06 against r²SCAN": {"on_each_member's_sign": {"agree": 1, "disagree": 0, "too_close_to_tell": 1}, "on_each_pair's_order": {"agree": 1, "disagree": 0}, "mean_difference": 0.0, "mean_absolute_difference_as_percent_of_the_mean_size": 0.0, "mean_absolute_difference_in_changes_between_members_as_percent_of_their_mean_size": 0.0}, "PBEsol against r²SCAN": {"on_each_member's_sign": {"agree": 1, "disagree": 0, "too_close_to_tell": 1}, "on_each_pair's_order": {"agree": 1, "disagree": 0}, "mean_difference": -0.035, "mean_absolute_difference_as_percent_of_the_mean_size": 13.0, "mean_absolute_difference_in_changes_between_members_as_percent_of_their_mean_size": 1.9}}}]}